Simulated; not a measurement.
{"formula": "MnPd6Au3", "space_group": "Pbam", "property": "electric field gradients and quadrupole couplings", "method": {"name": "r²SCAN", "program": "our DFT code", "known_error": "These runs use our DFT code's usual PAW data, as the ground state did."}, "notes": ["The gradients are for atoms at rest. Vzz is the tensor's principal value of largest size. A coupling is the size of eQVzz/h, for the isotope's tabulated quadrupole moment Q (Stone, IAEA, INDC(NDS)-0833, 2021). A site's number counts its element's sites in the structure's order.", "Spin–orbit coupling is left out, which can move the gradients at and beside Au. In our tests it moved some heavy elements' by next to nothing, and Bi's in Bi₂Se₃ by over half.", "The gradients are those of the magnetic state, whose order, uneven filling of the orbitals or slight distortion can give a site a gradient or an asymmetry that the structure's symmetry forbids. Where it makes a site's atoms differ, the largest is given. An NQR line leaves out the hyperfine field of that order, which would split it.", "The remaining notes are on the crystal's structure and ground state.", "r²SCAN can give a metal moments that are too large, or that the real one lacks, and can choose the wrong order."], "caution": "Some of these results are doubtful; see the notes after them.", "structure": {"cell": {"a": 4.802, "b": 22.787, "c": 2.873}, "sites": [["Mn", "2a", 0, 0, 0], ["Pd", "4g", 0.1571, 0.4024, 0], ["Pd", "4g", 0.1888, 0.6975, 0], ["Pd", "4h", 0.1509, 0.0956, 0.5], ["Au", "2d", 0, 0.5, 0.5], ["Au", "4h", 0.1885, 0.8018, 0.5]], "relaxed_in": "r²SCAN", "starting_structure": "a calculated one from the Alexandria database"}, "values": {"sites": {"Mn": {"Vzz_1e21_V_per_m2": -2.56, "asymmetry": 0.62, "isotope": "55Mn", "quadrupole_coupling_size_MHz": 20.4, "highest_NQR_line_MHz": 5.74}, "Pd1": {"Vzz_1e21_V_per_m2": 2.14, "asymmetry": 0.32, "isotope": "105Pd", "quadrupole_coupling_size_MHz": 34.2, "highest_NQR_line_MHz": 10.1}, "Pd2": {"Vzz_1e21_V_per_m2": null}, "Pd3": {"Vzz_1e21_V_per_m2": 3.1, "asymmetry": 0.66, "isotope": "105Pd", "quadrupole_coupling_size_MHz": 49.5, "highest_NQR_line_MHz": 13.8}, "Au1": {"Vzz_1e21_V_per_m2": -12.2, "asymmetry": 0.86, "Vzz_axis": "at 32° to its shortest bond (to Pd)", "isotope": "197Au", "quadrupole_coupling_size_MHz": 162, "highest_NQR_line_MHz": 90.4}, "Au2": {"Vzz_1e21_V_per_m2": -2.72, "asymmetry": 0.07, "Vzz_axis": "along c (towards a neighbouring Au)", "isotope": "197Au", "quadrupole_coupling_size_MHz": 36.0, "highest_NQR_line_MHz": 18.0}}}, "ground_state": {"method": "r²SCAN", "program": "our DFT code", "energy_above_hull_meV_per_atom": 46, "magnetic_order": "antiferromagnetic"}, "notes_on_the_results": {"notes": ["In 10²¹ V/m², Vzz comes out as +0.62 (asymmetry 0.76) at Pd2. That isn't given as a value, since it changes much with the k-points.", "By Löwdin's projections in our DFT code, Au1's d orbitals hold 9.70 electrons, and dxy + dx²−y² − (dxz + dyz)/2 − dz² is 0.00, with z along the axis of Vzz; Au2's d orbitals hold 9.73 electrons, and dxy + dx²−y² − (dxz + dyz)/2 − dz² is +0.01, with z along the axis of Vzz. These counts move charge from anions to cations, so they compare only between sites with like neighbours, and to about 0.03 electron. A positive imbalance makes Vzz more positive, but uneven p orbitals, which aren't counted, often outweigh it.", "The gradient at Pd1 and Pd3 is what is left of large parts that cancel. In our repeats of gradients over 0.3 × 10²¹ V/m² that passed our other checks, our DFT code's and VASP's sizes differed by over a quarter at 3 of 36 sites of Pd.", "The gradient at Au1 and Au2 is less sure than the known error says. Those of linear gold(I) were 11 to 38% too small, and those of square-planar gold(III) up to 1.9 mm/s off, most of all where the measured one is near zero.", "At Mn, Pd1 and Pd3, a coarser mesh of k-points may change the gradient by up to a quarter, or by 0.04 × 10²¹ V/m² where it is small.", "Where the asymmetry is near 1, Vzz's sign and axis say little."]}, "run_times": {"this_property": ["Our DFT code, r²SCAN single point with electric field gradients, 3 runs (40 atoms, 180 k-points, spin-polarised): 4.2 to 8.6 min each on 16 vCPUs (Intel Xeon), summing to 18 min.", "Our DFT code, r²SCAN search for the lowest filling of the orbitals with electric field gradients (40 atoms, 180 k-points, spin-polarised): 11 min on 16 vCPUs (Intel Xeon).", "Our DFT code, r²SCAN single point with electric field gradients on a coarser k-mesh as a check (40 atoms, 84 k-points, spin-polarised): 5.8 min on 16 vCPUs (Intel Xeon).", "Our DFT code, r²SCAN single point (40 atoms, 160 k-points, spin-polarised): 10 min on 16 vCPUs (Intel Xeon).", "Together these used 12 vCPU-hours."]}}